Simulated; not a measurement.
{"formula": "KAu2SbS4", "space_group": "I222", "property": "electric field gradients and quadrupole couplings", "method": {"name": "r²SCAN+rVV10", "program": "dft", "known_error": "These runs use's own PAW data, which differ from the ground state's."}, "notes": ["The gradients are for atoms at rest. Vzz is the tensor's principal value of largest size. A coupling is the size of eQVzz/h, for the isotope's tabulated quadrupole moment Q (Stone, IAEA, INDC(NDS)-0833, 2021).", "Spin–orbit coupling is left out, which can move the gradients at and beside Au and Sb. In our tests it moved some heavy elements' by next to nothing, and Bi's in Bi₂Se₃ by over half.", "The remaining notes are on the crystal's structure and ground state.", "Without spin–orbit coupling, a narrow gap in r²SCAN+rVV10 of a compound of Sb, Te, Hg or Tl can be too wide as well as too narrow."], "caution": "Some of these results are doubtful; see the notes after them.", "values": {"sites": {"K": {"Vzz_1e21_V_per_m2": -0.95, "asymmetry": 0.82, "isotope": "39K", "quadrupole_coupling_size_MHz": 1.38, "highest_NQR_line_MHz": 0.763}, "Au": {"Vzz_1e21_V_per_m2": -47.4, "asymmetry": 0.15, "Vzz_axis": "towards a neighbouring S", "isotope": "197Au", "quadrupole_coupling_size_MHz": 626, "highest_NQR_line_MHz": 314}, "Sb": {"Vzz_1e21_V_per_m2": 1.26, "asymmetry": 0.79, "isotope": "121Sb", "quadrupole_coupling_size_MHz": 16.6, "highest_NQR_line_MHz": 4.54}, "S": {"Vzz_1e21_V_per_m2": 17.2, "asymmetry": 0.92, "isotope": "33S", "quadrupole_coupling_size_MHz": 28.8, "highest_NQR_line_MHz": 16.3}}}, "structure": {"cell": {"a": 6.398, "b": 8.044, "c": 8.287}, "sites": [["K", "2a", 0, 0, 0], ["Au", "4j", 0, 0.5, 0.1799], ["Sb", "2c", 0, 0, 0.5], ["S", "8k", 0.2091, 0.1712, 0.3297]], "relaxed_in": "r²SCAN+rVV10", "starting_structure": "a calculated one from the Alexandria database"}, "ground_state": {"method": "r²SCAN+rVV10", "program": "dft", "energy_above_hull_meV_per_atom": 68, "magnetic_order": "none"}, "notes_on_the_results": {"notes": ["Among the atoms of Au, Vzz lies along 2 different directions.", "By Löwdin's projections in the DFT code, Au's d orbitals hold 9.68 electrons, and dxy + dx²−y² − (dxz + dyz)/2 − dz² is +0.23, with z along the axis of Vzz. These counts move charge from anions to cations, so they compare only between sites with like neighbours, and to about 0.03 electron. A positive imbalance makes Vzz more positive, but uneven p orbitals, which aren't counted, often outweigh it.", "The gradient at Au is less sure than the known error says. Those of linear gold(I) were 11 to 38% too small, and those of square-planar gold(III) up to 1.9 mm/s off, most of all where the measured one is near zero.", "Where the asymmetry is near 1, Vzz's sign and axis say little."]}, "run_times": {"this_property": ["r²SCAN+rVV10 single point with electric field gradients (8 atoms, 192 k-points): 12 s on 4 vCPUs (Intel Xeon).", "r²SCAN+rVV10 single point (8 atoms, 192 k-points): 23 s on 4 vCPUs (Intel Xeon).", "Together these used 2.3 vCPU-minutes."]}}